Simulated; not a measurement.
{"formula": "ZrAuZn", "space_group": "P-6m2", "property": "Bader charges", "method": {"name": "r²SCAN, with Bader's analysis of the density", "program": "our DFT code", "known_error": "In our tests on over 100 crystals, our DFT code's and VASP's mean charges of an element differed by 0.01 e in the median, and by about 0.3 e at most, in perchlorates, where our DFT code's match a calculation with all the electrons."}, "notes": ["A Bader charge is not an oxidation state: in a salt it's usually smaller, and in an alloy it also counts how the atoms share the space.", "Our own script averages the atoms' charges, and gives any maximum of the density on a bond between two like atoms of a non-metal or metalloid to those atoms.", "Electrons between the atoms, as in an electride, count as an atom's unless the density has a maximum there.", "The values leave out spin–orbit coupling."], "values": {"mean_charges_e": {"Zr": 1.45, "Au": -1.29, "Zn": -0.16}, "mean_basin_volumes_Å3": {"Zr": 14.8, "Au": 22.8, "Zn": 15.4}}, "structure": {"cell": {"a": 4.522, "c": 2.994}, "sites": [["Zr", "1a", 0, 0, 0], ["Au", "1d", "1/3", "2/3", 0.5], ["Zn", "1f", "2/3", "1/3", 0.5]], "relaxed_in": "r²SCAN", "starting_structure": "a calculated one, made by putting other elements into a structure from the Materials Project or the Crystallography Open Database and relaxing it with the learned potential PET-OMat"}, "ground_state": {"method": "r²SCAN", "program": "our DFT code", "energy_above_hull_meV_per_atom": 34, "magnetic_order": "none"}, "notes_on_the_results": {"notes": ["The remaining notes are on the crystal's structure and ground state.", "The crystal lies 34 meV per atom above another structure of this formula, one from Alexandria in space group P6_3/mmc."]}, "run_times": {"this_property": ["Our DFT code, r²SCAN single point with Bader charges (3 atoms, 4,950 k-points): 21 s on 4 vCPUs (AMD EPYC)."]}}